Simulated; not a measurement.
{"formula": "ErBiW2O9", "space_group": "Pnma", "property": "an insulator's quasiparticle gap, as photoemission measures it", "method": {"name": "G₀W₀, starting from the crystal as relaxed in r²SCAN", "program": "dft", "settings": {"start": "HSE06"}, "as_run": ["G₀W₀ from HSE06, by the DFT code, on the structure that r²SCAN relaxed in the DFT code, with the screening's full dependence on frequency and without spin–orbit coupling or phonons."], "by_quantity": ["band gap, least direct gap: G₀W₀ from HSE06"], "in_general": "One step of many-body perturbation theory corrects a starting functional's band edges for screened exchange and correlation. Excitons, phonons and spin–orbit coupling, which usually lower absorption edges, are left out. Started from r²SCAN it averaged 0.1 eV above 24 simple solids' measured gaps, and started from HSE06 0.3, scattering by 0.2. From r²SCAN, shallow filled d levels left gaps too narrow, by 1.4 eV in CuCl and 0.5 in ZnO, probably partly because our basis is incomplete. The DFT code calculates the quasiparticle levels. Our own scripts extrapolate them in plane waves and k-points, interpolate the corrections onto the crystal's denser bands, and for heavy atoms may estimate spin–orbit coupling from its effect in r²SCAN.", "caveats": ["Our PAW files hold the 4f electrons of Er in the core, as those of a trivalent ion, so its 4f moments and levels are left out unless a method treats that shell by name."]}, "notes": ["G₀W₀ from HSE06, by the DFT code, on the structure that r²SCAN relaxed in the DFT code, with the screening's full dependence on frequency and without spin–orbit coupling or phonons."], "caution": "Some of these results are doubtful; see the notes after them.", "structure": {"cell": {"a": 31.866, "b": 5.627, "c": 3.935}, "sites": [["Er", "4c", 0.1678, 0.25, 0.2371], ["Bi", "4c", 0.0277, 0.25, 0.7872], ["W", "4c", 0.2937, 0.25, 0.2957], ["W", "4c", 0.4199, 0.25, 0.7906], ["O", "4c", 0.2387, 0.25, 0.229], ["O", "4c", 0.2975, 0.25, 0.7482], ["O", "4c", 0.426, 0.25, 0.2453], ["O", "8d", 0.0292, 0.5213, 0.2383], ["O", "8d", 0.1141, 0.5012, 0.2366], ["O", "8d", 0.1788, 0.0283, 0.7326]], "relaxed_in": "r²SCAN", "starting_structure": "a calculated one from the Materials Project"}, "values": {"band_gap_by_G₀W₀_from_HSE06_in_eV": 4.98, "least_direct_gap_by_G₀W₀_from_HSE06_in_eV": 5.16, "excess_of_the_least_direct_gap_over_the_band_gap_by_G₀W₀_from_HSE06_in_eV": 0.18}, "notes_on_the_results": {"notes": ["Band gap by G₀W₀: 4.98 eV, indirect, from the zone-boundary point k = (0, 0.5, 0.5) to a point near k = (0, 0, 0.38). The least direct gap is 5.16 eV, at the zone-boundary point k = (0, 0, 0.5). In r²SCAN the conduction-band bottom is at Γ, where G₀W₀'s band is too near its own bottom to tell which is lower. Here k is in the reciprocal axes of the conventional cell.", "In HSE06, G₀W₀'s two edge states lie 4.38 eV apart. That is about 0.2 eV more than HSE06's gap, either because they aren't both HSE06's own band edges or because the figure is interpolated. With bare exact exchange in place of HSE06's exchange and correlation they would lie 12.1 eV apart, so screening takes back 7.1 eV. The quasiparticles' weights Z are 0.79 at the top and 0.83 at the bottom.", "Convergence: 12 k-points, with the screening and the empty bands cut off at 100 eV, give an unconverged 4.75 eV. Extrapolating the mesh, from 6 and 12 points, changes that by +0.01 eV. Extrapolating the basis, by runs with harder PAW files and cutoffs of up to 260 eV on a coarser mesh, from r²SCAN, and by a remainder that is fitted to higher cutoffs in small cells, changes it by +0.23 eV. An edge lies between the mesh's points, where the correction is interpolated. The numerical error is about ±0.09 eV, mostly from the basis.", "The 4f electrons of Er are held in the core, so this is the gap between the other bands, and any 4f level inside it is missed. There is no harder PAW file with that core, so every run has the usual one for Er. Spin–orbit coupling on Bi and W can narrow the gap by tenths of an eV or more where their p or d states form a band edge, above all a degenerate one, and any change that the coupling has been found to make in this crystal's gap by another method is a guide to how much."], "on_the_method": {"caveats": ["An edge lies between the mesh's points, where the correction is interpolated. The numerical error is about ±0.09 eV, mostly from the basis."], "uncertainty_of_the_calculation": {"band gap": "0.09 eV"}}}, "run_times": {"this_calculation": ["G₀W₀@HSE06 quasiparticle energies with their ground state, 2 runs (52 atoms, 1,818 bands, 100 eV screening cutoff): 3.9 min (12 k-points) and 4.0 min (6 k-points) on 60 vCPUs (AMD EPYC).", "G₀W₀@r²SCAN quasiparticle energies with their ground state, 2 runs (52 atoms, 2 k-points): 31 s (1,818 bands, 100 eV screening cutoff) and 3.8 min (2,012 bands, 105 eV screening cutoff) on 16 vCPUs.", "G₀W₀@r²SCAN quasiparticle energies with their ground state, 2 runs (52 atoms, 2 k-points): 2.5 min (3,684 bands, 165 eV screening cutoff) and 7.8 min (7,005 bands, 260 eV screening cutoff) on 60 vCPUs (AMD EPYC).", "r²SCAN single point with band energies (52 atoms, 20 k-points, bands at 5 k-points): 18 s on 16 vCPUs (Intel Xeon).", "Together these used 19 vCPU-hours."]}}